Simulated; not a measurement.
{"formula": "YTc2", "space_group": "P6_3/mmc", "property": "phonon-limited electrical resistivity", "method": {"name": "An attempt at harmonic phonons and their coupling to the electrons by linear response in r²SCAN, without spin–orbit coupling", "program": "dft", "known_error": "In our tests, several metals that have been made had an imaginary phonon in PBEsol, and of the 48 that didn't, three had one in r²SCAN."}, "structure": {"cell": {"a": 5.36, "c": 8.843}, "sites": [["Y", "4f", "1/3", "2/3", 0.0625], ["Tc", "2a", 0, 0, 0], ["Tc", "6h", 0.829, 0.658, 0.25]], "relaxed_in": "r²SCAN", "starting_structure": "a calculated one from the Materials Project"}, "values": {"resistivity_300K_microohm_cm": null}, "ground_state": {"method": "r²SCAN", "program": "dft", "energy_above_hull_meV_per_atom": 0, "magnetic_order": "none"}, "notes_on_the_results": {"notes": ["No value is given. In r²SCAN it has an imaginary harmonic phonon, of 6.6i meV at q = (0.33, 0, 0) in the reciprocal axes of the cell that is given. The crystal may distort, or be held by its atoms' own motion, or the functional may be wrong. In that phonon, Tc has 100% of the atoms' mean square displacement. That displacement is 60% along c and 40% in the plane of a and b. Of the mean square motion between Tc and its nearest neighbours (Tc), 42% is along the bonds and the rest across them. The run stops at the first phonon past about 2.5i meV, so any that it hadn't reached may be more strongly imaginary."]}, "run_times": {"this_property": ["r²SCAN single point, 2 runs (12 atoms): 8 s (75 k-points) and 22 s (486 k-points) on 4 vCPUs.", "r²SCAN relaxation, 2 runs (12 atoms, 5 steps): 20 s (245 k-points) and 35 s (486 k-points) on 4 vCPUs (Intel Xeon 6975P-C).", "r²SCAN DFPT electron–phonon coupling with its ground state, Boltzmann resistivity and Eliashberg equations, stopped early after an imaginary phonon (12 atoms, 144 k-points, 18-point q-mesh): 26 min on 60 vCPUs (Intel Xeon).", "Together these used 26 vCPU-hours."]}}